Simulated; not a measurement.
{"formula": "BaPt2P3", "space_group": "P2_1/c", "property": "point defect", "of": {"defect": "S on P's site", "site": ["P", "4e", 0.0693, 0.1207, 0.5699]}, "method": {"name": "HSE06 supercell at one k-point, with the atoms held where r²SCAN left them after a search in PBEsol, and corrected for its size", "program": "VASP 6.6.1, with our DFT code for the band gap and the permittivities, and pydefect 0.10.1 for the correction", "known_error": "Twenty donors' levels were 0.13 eV from measured ones on average, but the eight deeper than 0.1 eV were 0.3 off and the worst 1.2."}, "notes": ["Charges from +1 to −1 were calculated, in a supercell of 48 atoms whose images lie 10.2 Å apart. There, at one mean-value k-point, away from Γ, VASP relaxed twelve defect structures with PBEsol, and then, with r²SCAN, the best at each charge that the defect held. A relaxation stops, often at its first step in the second functional, once it is predicted to gain under 4 meV more in the first or 8 meV in the second, and that gain is counted. One that runs out of steps may have up to 50 meV left. The size correction (after Kumagai and Oba) uses a static permittivity of 20 to 36 by axis. Of three sites it is on the one that is lowest at a charge of +1, by 0.49 and 0.58 eV in PBEsol. Its other charges were started only there, and on another site its levels may differ.", "VASP then ran HSE06 on three of the defect's structures and on the perfect cell, with the atoms held. Those are the states that were stable in r²SCAN or might become so, and the hybrid hasn't tested any other charge. The valence-band top is the perfect cell's highest level, moved by r²SCAN's step from its k-point to the true top, and the gap of 0.5 eV is HSE06's by our DFT code. These values leave out spin–orbit coupling, which hardly changes the ground state's gap.", "Only the nearest neighbours are listed, so longer bonds may be left out.", "A shallow level's depth isn't the hybrid's own, since the model takes its mass and permittivity from the study in r²SCAN."], "caution": "Some of these results are doubtful; see the notes after them.", "values": {"host_band_gap_eV": 0.47, "stable_charges": [1, 0], "transition_levels": [{"charges": "+1/0", "above_valence_band_eV": 0.46, "below_conduction_band_eV": 0.01, "kind": "shallow donor"}]}, "structure": {"cell": {"a": 8.365, "b": 5.802, "c": 11.7, "beta": 106.78}, "sites": [["Ba", "4e", 0.2403, 0.0861, 0.3521], ["Pt", "2a", 0, 0, 0], ["Pt", "2b", 0.5, 0, 0], ["Pt", "4e", 0.3384, 0.5161, 0.1613], ["P", "4e", 0.0693, 0.1207, 0.5699], ["P", "4e", 0.2757, 0.6158, 0.5829], ["P", "4e", 0.4551, 0.1522, 0.1746]], "relaxed_in": "r²SCAN", "starting_structure": "a calculated one from the Materials Project"}, "ground_state": {"method": "r²SCAN", "program": "our DFT code", "energy_above_hull_meV_per_atom": 0, "magnetic_order": "none"}, "notes_on_the_results": {"notes": ["As the Fermi level rises through the gap, the defect's charge goes from +1 to 0. (+1/0) is shallow: no deeper state of its electron was found, and a hydrogen-like model with a calculated band mass of 0.59 free-electron masses binds it by roughly 0.01 eV. No negative state was found to be stable in the gap (though the crossing (+1/−1) lies only 0.12 eV inside the conduction band).", "Counting from the valence-band top, the study from r²SCAN's energies, in the same gap, has (+1/0) shallow, about 0.01 eV from the conduction-band bottom by a hydrogen-like model.", "At a charge of +1, it has 1 P at 2.24 Å and 2 Pt at 2.37 to 2.40 Å, where P had 1 P at 2.21 Å and 2 Pt at 2.34 to 2.36 Å.", "This method can miss carriers that trap themselves on low-spin Co in its oxides, so it may miss one on Pt here, and a shallow level may in truth be deep. At a charge of −1 the extra electrons spread widely from each of the search's usual starting structures that settled in PBEsol, whose conduction band lies too low. So four distorted starting structures were relaxed again at a k-point where that band lies 0.32 eV higher. None gave a settled structure with those electrons localised in the gap. A DX centre isn't ruled out.", "The remaining notes are on the crystal's structure and ground state.", "In r²SCAN, a gap as narrow as this crystal's is often half the real one, or less."]}, "run_times": {"this_property": ["Our DFT code, r²SCAN single point (24 atoms, 18 k-points): 16 s on 4 vCPUs (AMD EPYC).", "Our DFT code, HSE06 single point with band energies, 3 runs (24 atoms, 36 k-points): from 7.2 min (bands at 6 k-points) to 9.8 min (bands at 14 k-points) on 32 vCPUs (AMD EPYC), summing to 27 min.", "Our DFT code, r²SCAN single point with band energies (24 atoms, 36 k-points, bands at 4 k-points): 9 s on 16 vCPUs (AMD EPYC).", "Our DFT code, r²SCAN DFPT Γ-point phonons, permittivity and Born charges with their ground state (24 atoms, 80 k-points, further k-points of its own for the field's response): 12 min on 16 vCPUs (AMD EPYC).", "pydefect, finite-size charge corrections, 14 runs: 2 to 3 s each on 4 vCPUs, summing to 31 s.", "Its runs, timed or not, include those on the perfect crystal, and the semilocal search for the defect's structures."]}}